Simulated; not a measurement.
{"formula": "Na17Al5O16", "space_group": "Cm", "property": "orbital make-up of the electronic states", "method": {"name": "r²SCAN, with Löwdin's projections of the states", "program": "our DFT code", "known_error": "In our tests on 61 crystals, our DFT code and VASP agreed within 0.05 eV on a centre and 1 point on a share nine times in ten, but another choice of orbitals often changes a share by 10 to 60% of itself, and typically moves a centre by 0.1 eV, or by 0.3 for an early metal's d and 0.7 for a metal's p."}, "notes": ["Our DFT code projects the states on free atoms' orbitals, made orthogonal by Löwdin's method, and our own script averages over energy, so counts and shares are approximate.", "A shell's centre is the mean energy of the middle 80% of its filled states, over all its element's atoms, and its marks are the means around their 10% and 90% points. Its count includes its share of the bonds, so a formally empty shell has one too.", "What a shell has below the lowest energy that is counted, as in the 2s bands of N, O and F, is left out, so its count can be short.", "Energies are from the valence-band top, and states are counted down to −12 eV. A shell may have gaps between its marks, so its centre is a mean and needn't be a level. Weight in a distant band can pull a mark far out, and the centre too.", "The shares of the highest filled and the lowest empty state are means over any states that are degenerate with them. Those within 0.3 eV can differ, since a flatter band nearby can outweigh that state.", "The remaining notes are on the crystal's structure and ground state.", "The gap in r²SCAN is typically 20 to 30% too narrow, by our tests."], "caution": "Some of these results are doubtful; see the notes after them.", "values": {"filled_shells": {"Al 3p": {"electrons_per_atom": 0.8, "centre_eV": -2.59, "lower_mark_eV": -4.2, "upper_mark_eV": -1.2}, "O 2p": {"electrons_per_atom": 5.3, "centre_eV": -1.48, "lower_mark_eV": -3.5, "upper_mark_eV": -0.3}}, "shares_within_0.3_eV_of_the_valence_band_top_percent": {"O 2p": 97, "the rest": 3}, "shares_within_0.3_eV_of_the_conduction_band_bottom_percent": {"O 2p": 4, "the rest": 96}, "shares_of_the_highest_filled_state_percent": {"O 2p": 98, "the rest": 2}, "shares_of_the_lowest_empty_state_percent": {"O 2p": 1, "the rest": 99}}, "structure": {"cell": {"a": 5.938, "b": 32.829, "c": 5.947, "beta": 119.69}, "sites": [["Na", "2a", 0, 0, 0], ["Na", "4b", 0.0003, 0.0886, 0.2969], ["Na", "4b", 0.0041, 0.1762, 0.0231], ["Na", "4b", 0.035, 0.454, 0.4115], ["Na", "4b", 0.0352, 0.3622, 0.4347], ["Na", "4b", 0.0595, 0.2704, 0.4362], ["Na", "4b", 0.4478, 0.2245, 0.8621], ["Na", "4b", 0.4634, 0.0458, 0.8764], ["Na", "4b", 0.4625, 0.1369, 0.903], ["Al", "2a", 0.9991, 0, 0.4843], ["Al", "4b", 0.4985, 0.4098, 0.8148], ["Al", "4b", 0.4982, 0.3197, 0.4958], ["O", "2a", 0.2853, 0, 0.47], ["O", "2a", 0.7143, 0, 0.1852], ["O", "4b", 0.0059, 0.2165, 0.7182], ["O", "4b", 0.2108, 0.3143, 0.1977], ["O", "4b", 0.2139, 0.4069, 0.8313], ["O", "4b", 0.2803, 0.1855, 0.4718], ["O", "4b", 0.2831, 0.093, 0.1139], ["O", "4b", 0.4987, 0.4566, 0.6628], ["O", "4b", 0.4994, 0.3702, 0.6134]], "relaxed_in": "r²SCAN", "starting_structure": "a calculated one from the Materials Project"}, "ground_state": {"method": "r²SCAN", "program": "our DFT code", "energy_above_hull_meV_per_atom": 0, "magnetic_order": "none"}, "notes_on_the_results": {"notes": ["The rest of the states lies in shells that aren't named, such as most elements' outer s, or in no orbital, as between the atoms. At the conduction-band bottom it is so large that the named shells are a poor description. Most metals' empty p shells aren't projected on, so their neighbours' counts and shares take in part of that weight."]}, "run_times": {"this_property": ["Our DFT code, r²SCAN single point with density of states (38 atoms, 5×5×5 k-mesh, 11×11×11 k-mesh for the density of states): 10 min on 16 vCPUs (AMD EPYC)."]}}